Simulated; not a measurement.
{"formula": "LaPdSbO6", "space_group": "P312", "property": "infrared spectrum", "method": {"name": "r²SCAN, from the harmonic vibrations at Γ and the Born charges", "program": "dft", "known_error": "In our tests of r²SCAN on 200 measured infrared and Raman lines of 41 crystals, half of the frequencies were within 1.6% and nine in ten within 7%, soft ones worst, but no intensity was compared with a measurement."}, "notes": ["By symmetry, the optical modes are 3A1, seen in Raman spectra alone; 5A2, seen in infrared spectra alone; and 8E, seen in both Raman and infrared spectra.", "Only a few kinds of bond are examined in naming a mode's motion, so it may also stretch others.", "The lines are at their harmonic, transverse frequencies. Stability away from Γ wasn't calculated. Intensities are areas, averaged over directions and for a mole of the formula as it's written. A relative one has the largest as 100, and is null where symmetry forbids the line. Brackets give the direction of the field that is absorbed. Only the main shares of the kinetic energy are given.", "The values leave out spin–orbit coupling.", "The remaining notes are on the crystal's structure and ground state.", "In our tests on compounds of Rh, Ir, Pd, Pt or Au with oxygen or a halogen, the gap in r²SCAN was typically 30 to 50% narrower than HSE06's, which may itself be too wide."], "structure": {"cell": {"a": 5.232, "c": 5.237}, "sites": [["La", "1a", 0, 0, 0], ["Pd", "1d", "1/3", "2/3", 0.5], ["Sb", "1f", "2/3", "1/3", 0.5], ["O", "6l", 0.3673, 0.0014, 0.7107]], "relaxed_in": "r²SCAN", "starting_structure": "a calculated one, made by putting other elements into a structure from the Materials Project or the Crystallography Open Database and relaxing it with the learned potential PET-OMat"}, "values": {"infrared_active_lines": 13, "strongest_line_cm-1": 493, "its_intensity_km_per_mol": 2288, "total_intensity_km_per_mol": 6528, "highest_polar_longitudinal_frequency_cm-1": 682, "lines": [{"frequency_cm-1": 121, "symmetry": "E (⊥ c)", "relative_intensity": 17, "raman_active": true, "kinetic_energy": "La 69%"}, {"frequency_cm-1": 129, "symmetry": "A2 (∥ c)", "relative_intensity": 11, "raman_active": false, "kinetic_energy": "La 50%, O 32%, Pd 17%"}, {"frequency_cm-1": 190, "symmetry": "A2 (∥ c)", "relative_intensity": 0, "raman_active": false, "kinetic_energy": "Sb 59%, Pd 25%"}, {"frequency_cm-1": 226, "symmetry": "E (⊥ c)", "relative_intensity": 3, "raman_active": true, "kinetic_energy": "O 91%"}, {"frequency_cm-1": 250, "symmetry": "A2 (∥ c)", "relative_intensity": 7, "raman_active": false, "kinetic_energy": "O 76%"}, {"frequency_cm-1": 293, "symmetry": "E (⊥ c)", "relative_intensity": 21, "raman_active": true, "kinetic_energy": "O 55%, Sb 38%"}, {"frequency_cm-1": 322, "symmetry": "E (⊥ c)", "relative_intensity": 0, "raman_active": true, "kinetic_energy": "O 53%, Pd 35%"}, {"frequency_cm-1": 329, "symmetry": "A1", "relative_intensity": null, "raman_active": true, "kinetic_energy": "O 100%"}, {"frequency_cm-1": 493, "symmetry": "E (⊥ c)", "relative_intensity": 100, "raman_active": true, "kinetic_energy": "O 83%, Pd 16%", "motion": "stretches Pd–O"}, {"frequency_cm-1": 527, "symmetry": "E (⊥ c)", "relative_intensity": 61, "raman_active": true, "kinetic_energy": "O 92%", "motion": "stretches Sb–O"}, {"frequency_cm-1": 542, "symmetry": "A2 (∥ c)", "relative_intensity": 0, "raman_active": false, "kinetic_energy": "O 92%", "motion": "stretches Sb–O and Pd–O"}, {"frequency_cm-1": 556, "symmetry": "E (⊥ c)", "relative_intensity": 2, "raman_active": true, "kinetic_energy": "O 99%", "motion": "stretches Pd–O"}, {"frequency_cm-1": 572, "symmetry": "A2 (∥ c)", "relative_intensity": 56, "raman_active": false, "kinetic_energy": "O 73%, Pd 19%", "motion": "stretches Pd–O"}, {"frequency_cm-1": 583, "symmetry": "A1", "relative_intensity": null, "raman_active": true, "kinetic_energy": "O 100%", "motion": "stretches Pd–O"}, {"frequency_cm-1": 628, "symmetry": "E (⊥ c)", "relative_intensity": 6, "raman_active": true, "kinetic_energy": "O 95%", "motion": "stretches Sb–O"}, {"frequency_cm-1": 675, "symmetry": "A1", "relative_intensity": null, "raman_active": true, "kinetic_energy": "O 100%", "motion": "stretches Sb–O"}]}, "ground_state": {"method": "r²SCAN", "program": "dft", "energy_above_hull_meV_per_atom": 0, "magnetic_order": "none"}, "notes_on_the_results": {"notes": ["The Born charges, as means over directions and each element's atoms, are 4.83 for La, 2.69 for Pd, 4.51 for Sb and −2.01 for O. A line's dipole needn't follow from the mean Born charges, since their principal values run from 1.83 to 3.11 for Pd, from 2.53 to 5.51 for Sb and from −3.03 to −0.88 for O."]}, "run_times": {"this_property": ["r²SCAN DFPT Γ-point phonons, permittivity and Born charges with their ground state (9 atoms, 5×5×5 k-mesh, further k-points of its own for the field's response): 99 s on 4 vCPUs (Intel Xeon Platinum 8259CL)."]}}